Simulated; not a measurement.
{"formula": "Y4HfP5", "space_group": "I4/mmm", "property": "Bader charges", "method": {"name": "r²SCAN, with Bader's analysis of the density", "program": "our DFT code", "known_error": "In our tests on over 100 crystals, our DFT code's and VASP's mean charges of an element differed by 0.01 e in the median, and by about 0.3 e at most, in perchlorates, where our DFT code's match a calculation with all the electrons."}, "notes": ["Sites are numbered by element in the order of the structure's list, and are given only where an element's atoms differ by 0.05 e or more.", "A Bader charge is not an oxidation state: in a salt it's usually smaller, and in an alloy it also counts how the atoms share the space.", "Our own script averages the atoms' charges, and gives any maximum of the density on a bond between two like atoms of a non-metal or metalloid to those atoms.", "Electrons between the atoms, as in an electride, count as an atom's unless the density has a maximum there.", "The values leave out spin–orbit coupling."], "structure": {"cell": {"a": 3.95, "c": 27.851}, "sites": [["Y", "4e", 0, 0, 0.1989], ["Y", "4e", 0, 0, 0.4013], ["Hf", "2a", 0, 0, 0], ["P", "2b", 0, 0, 0.5], ["P", "4e", 0, 0, 0.0947], ["P", "4e", 0, 0, 0.3008]], "relaxed_in": "r²SCAN", "starting_structure": "a calculated one from the Alexandria database"}, "values": {"mean_charges_e": {"Y": 1.82, "Hf": 1.92, "P": -1.84}, "charges_of_unlike_sites_e": {"P1": -1.78, "P2": -1.84, "P3": -1.88}, "mean_basin_volumes_Å3": {"Y": 14.7, "Hf": 14.6, "P": 28.8}}, "ground_state": {"method": "r²SCAN", "program": "our DFT code", "energy_above_hull_meV_per_atom": 35, "magnetic_order": "none"}, "run_times": {"this_property": ["Our DFT code, r²SCAN single point with Bader charges (10 atoms, 400 k-points): 19 s on 4 vCPUs (Intel Xeon)."]}}